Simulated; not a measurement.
{"formula": "FeNiRh6", "space_group": "P4/mmm", "property": "optical response and colour of a metal", "method": {"name": "r²SCAN", "program": "dft", "known_error": "In our tests on 21 metals, its reflectance near 633 nm missed the measured one by 4 percentage points in the median, but by 19 to 28 in copper, TiN and AuAl₂, and in an earlier test by 38 in VN."}, "notes": ["The spectrum is that of independent particles, without local fields or spin–orbit coupling. The free electrons' damping isn't calculated, but taken as 0.1 eV. The transitions between bands are smeared by 0.1 eV, and their lifetimes, which would smooth peaks and dips, are left out.", "A reflectance is a flat surface's at normal incidence, and the colour is that of its mirror reflection in daylight. They and ε are means over polarisations. The film is free-standing and has that mean ε, and the sunlight is AM1.5G. The sphere is far smaller than the wavelength, and a value for a range is a mean over photon energy.", "These are the figures of the magnetic order that is given, and can change much with that order. The plasma energy and colour can be far off if the moments are false.", "The lowest plasmon is taken as the first energy at which ε₁ rises through zero with an ε₂ under 2, or under 5 if that zero is sharp. The strongest peak of energy loss can lie far higher. Over 8 eV ε₁ often grazes zero, so the plasmon can be many eV wide, and another zero could have counted. Its energy hasn't been tested against measurement.", "The remaining notes are on the crystal's structure and ground state.", "r²SCAN puts the magnetic metals Cr, Fe and Co too low in energy beside many of their compounds, so one that has been made can seem unstable, most of all where that element is among its competing phases.", "r²SCAN can give a metal moments that are too large, or that the real one lacks, and can choose the wrong order."], "structure": {"cell": {"a": 3.764, "c": 7.526}, "sites": [["Fe", "1a", 0, 0, 0], ["Ni", "1b", 0, 0, 0.5], ["Rh", "1c", 0.5, 0.5, 0], ["Rh", "1d", 0.5, 0.5, 0.5], ["Rh", "4i", 0, 0.5, 0.2526]], "relaxed_in": "r²SCAN", "starting_structure": "a calculated one from the Alexandria database"}, "values": {"unscreened_plasma_energy_of_free_electrons_eV": 6.31, "least_unscreened_plasma_energy_over_polarisations_eV": 6.14, "polarisation_of_plasmon_and_onset": "none, as they are those of the mean ε", "lowest_plasmon_eV": 8.84, "interband_onset_eV": null, "reflectance_percent": {"450 nm": 74, "550 nm": 75, "633 nm": 76, "650 nm": 76}, "permittivity_at_633_nm": {"ε1": -25, "ε2": 36}, "interband_ε2": {"0.5 eV": 141, "0.75 eV": 95, "1 eV": 80, "1.25 eV": 50, "1.5 eV": 45, "2 eV": 34, "3 eV": 15, "5 eV": 4.8}, "plasmonic_quality_−ε1/ε2_at_633_nm": 0.71, "colour_CIELAB": {"L*": 90, "a*": 0, "b*": 1, "C*": 1}, "sunlight_absorbed_by_an_opaque_piece_percent": 22, "daylight_through_a_10_nm_film_percent": 11, "width_of_hyperbolic_range_eV": 0.0, "absorption_of_a_small_sphere_in_water_um2_per_um3": {"400 to 700 nm": 7.9, "700 to 1350 nm": 2.1}, "mean_interband_ε2_from_800_to_2500_nm": 76}, "ground_state": {"method": "r²SCAN", "program": "dft", "energy_above_hull_meV_per_atom": 35, "magnetic_order": "ferromagnetic"}, "notes_on_the_results": {"notes": ["The free electrons' plasma energy is 6.31 eV (6.4 across c and 6.1 along c). With the transitions between bands, the lowest plasmon lies at 8.84 eV, where the mean ε₁ rises through zero and ε₂, with the free electrons' part, is 1.6.", "The mean ε₂ of the transitions between bands is already over 1 at 0.3 eV, the lowest energy that is looked at, so no onset is given. A clear window, in which it stays under 1 just above the plasmon, is looked for only where the plasmon lies under 5 eV.", "The absorption of a small sphere of it in water has no strong, clear peak between 0.5 and 5 eV, but rises to 99 μm² per μm³ by 5 eV. The sphere's plasmon needs ε₁ near −3.5 and a small ε₂."]}, "run_times": {"this_property": ["r²SCAN single point with independent-particle optics (8 atoms, 800 k-points, 400-point k-mesh for the optics, 147 bands, k·p interpolation between the k-points, spin-polarised): 4.3 min on 4 vCPUs (AMD EPYC)."]}}